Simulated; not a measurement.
{"formula": "Na3VOS3", "space_group": "Pnma", "property": "effective masses", "method": {"name": "r²SCAN without spin–orbit coupling or phonons, as the bare bands' conductivity masses, averaged over each edge's carriers at 300 K", "program": "The DFT code and BoltzTraP2 26.3.1"}, "notes": ["A carrier's mass is the harmonic mean over directions.", "The distance to the next band is the least at one k-point, among the states within 0.1 eV of the edge.", "A density-of-states mass gives the effective density of states at 300 K, and can lie under the conductivity mass where a band isn't parabolic.", "Values are capped at 50 mₑ. A heavier mass is only rough, and the interpolation's noise can make it far too light.", "Coordinates of k are in the reciprocal axes of the conventional cell.", "The remaining notes are on the crystal's structure and ground state.", "In our tests on thirteen oxides of pentavalent V, the gap in r²SCAN was from 13% narrower than the measured one to 30% wider, and more often wider."], "caution": "Some of these results are doubtful; see the notes after them.", "values": {"electron_mass_mₑ": 5.1, "electron_masses_by_direction_mₑ": {"along b": 2.8, "along a": 4.5, "along c": "over 50"}, "electron_density_of_states_mass_mₑ": 7.9, "effective_density_of_conduction_states_at_300_K_per_cm3": 5.6e+20, "conduction_bottom_at": "zone-boundary point k = (0.5, 0, 0)", "distance_to_the_next_conduction_band_eV": 0.0, "hole_mass_mₑ": 4.6, "hole_masses_by_direction_mₑ": {"along b": 3.0, "along c": 5.5, "along a": 7.1}, "hole_density_of_states_mass_mₑ": 4.0, "effective_density_of_valence_states_at_300_K_per_cm3": 2e+20, "valence_top_at": "Γ", "distance_to_the_next_valence_band_eV": 0.0}, "structure": {"cell": {"a": 5.881, "b": 9.645, "c": 11.858}, "sites": [["Na", "4c", 0.2369, 0.25, 0.1314], ["Na", "8d", 0.2516, 0.0439, 0.8706], ["V", "4c", 0.1544, 0.25, 0.5467], ["O", "4c", 0.3731, 0.25, 0.9483], ["S", "4c", 0.25, 0.25, 0.3687], ["S", "8d", 0.2302, 0.5601, 0.1256]], "relaxed_in": "r²SCAN", "starting_structure": "a measured one from the Crystallography Open Database"}, "ground_state": {"method": "r²SCAN", "program": "dft", "energy_above_hull_meV_per_atom": 0, "magnetic_order": "none"}, "notes_on_the_results": {"notes": ["Electrons, whose edge lies at the zone-boundary point k = (0.5, 0, 0): 2.78 mₑ along b, 4.55 along a and 220 along c, with a harmonic mean of 5.14. Their density-of-states mass, with all bands and valleys, is 7.90 mₑ. Two bands meet at the edge, to within 5 meV."], "on_the_method": {"known_error": "We have no test on bands as narrow as its electrons' and holes', whose masses depend strongly on the functional, and whose real carriers often hop as small polarons."}}, "run_times": {"this_property": ["r²SCAN single point with band energies, 5 runs (32 atoms, 16 k-points): from 11 s (bands at 24 k-points) to 67 s (bands at 320 k-points) on 16 vCPUs (AMD EPYC), summing to 3.3 min.", "r²SCAN single point with band energies (32 atoms, 16 k-points, bands at 1 k-point): 17 s on 4 vCPUs (AMD EPYC).", "BoltzTraP2, band interpolation and Boltzmann transport (32 atoms, 16 bands, 252 irreducible k-points): 4 s on 4 vCPUs (Intel Xeon).", "Together these used 55 vCPU-minutes."]}}